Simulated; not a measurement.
{"formula": "Y3Pt12Sn", "space_group": "P4/mmm", "property": "electric field gradients and quadrupole couplings", "method": {"name": "r²SCAN", "program": "dft", "known_error": "These runs use's own PAW data, which differ from the ground state's."}, "notes": ["The gradients are for atoms at rest. Vzz is the tensor's principal value of largest size. A site's number counts its element's sites in the structure's order.", "Spin–orbit coupling is left out, which can move the gradients at and beside Pt and Sn. In our tests it moved some heavy elements' by next to nothing, and Bi's in Bi₂Se₃ by over half."], "caution": "Some of these results are doubtful; see the notes after them.", "values": {"sites": {"Y1": {"Vzz_1e21_V_per_m2": 0.19, "asymmetry": 0.0}, "Y2": {"Vzz_1e21_V_per_m2": 0.28, "asymmetry": 0.0}, "Pt1": {"Vzz_1e21_V_per_m2": -8.4, "asymmetry": 0.0, "Vzz_axis": "along c"}, "Pt2": {"Vzz_1e21_V_per_m2": -12.1, "asymmetry": 0.0, "Vzz_axis": "along c"}, "Pt3": {"Vzz_1e21_V_per_m2": -11.2, "asymmetry": 0.0, "Vzz_axis": "along c"}, "Pt4": {"Vzz_1e21_V_per_m2": -9.73, "asymmetry": 0.04, "Vzz_axis": "at right angles to c"}, "Pt5": {"Vzz_1e21_V_per_m2": -11.1, "asymmetry": 0.1, "Vzz_axis": "at right angles to c"}, "Sn": {"Vzz_1e21_V_per_m2": -1.32, "asymmetry": 0.0}}}, "structure": {"cell": {"a": 4.086, "c": 16.265}, "sites": [["Y", "1a", 0, 0, 0], ["Y", "2g", 0, 0, 0.2514], ["Pt", "1c", 0.5, 0.5, 0], ["Pt", "1d", 0.5, 0.5, 0.5], ["Pt", "2h", 0.5, 0.5, 0.2541], ["Pt", "4i", 0, 0.5, 0.1264], ["Pt", "4i", 0, 0.5, 0.3798], ["Sn", "1b", 0, 0, 0.5]], "relaxed_in": "r²SCAN", "starting_structure": "a calculated one from the Alexandria database"}, "ground_state": {"method": "r²SCAN", "program": "dft", "energy_above_hull_meV_per_atom": 1, "magnetic_order": "none"}, "notes_on_the_results": {"notes": ["By Löwdin's projections in the DFT code, Pt2's d orbitals hold 9.05 electrons, and dxy + dx²−y² − (dxz + dyz)/2 − dz² is +0.03, with z along the axis of Vzz; Pt3's d orbitals hold 9.01 electrons, and dxy + dx²−y² − (dxz + dyz)/2 − dz² is +0.06, with z along the axis of Vzz; Pt5's d orbitals hold 9.04 electrons, and dxy + dx²−y² − (dxz + dyz)/2 − dz² is +0.05, with z along the axis of Vzz. These counts move charge from anions to cations, so they compare only between sites with like neighbours, and to about 0.03 electron. A positive imbalance makes Vzz more positive, but uneven p orbitals, which aren't counted, often outweigh it.", "The gradient at Pt1, Pt2, Pt3, Pt4 and Pt5 is what is left of large parts that cancel.", "At Y1, Y2 and Sn, a coarser mesh of k-points may change the gradient by up to a quarter, or by 0.04 × 10²¹ V/m² where it is small.", "We haven't compared a gradient at Pt1, Pt2, Pt3, Pt4 and Pt5 with measurement, so the known error doesn't cover it."]}, "run_times": {"this_property": ["r²SCAN single point with electric field gradients (16 atoms, 676 k-points): 97 s on 4 vCPUs (Intel Xeon).", "r²SCAN single point with electric field gradients on a coarser k-mesh as a check (16 atoms, 324 k-points): 45 s on 4 vCPUs (Intel Xeon).", "r²SCAN single point (16 atoms, 768 k-points): 24 s on 16 vCPUs (AMD EPYC).", "Together these used 16 vCPU-minutes."]}}